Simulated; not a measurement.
{"formula": "NbIrAuZn", "space_group": "P4mm", "property": "plasma frequency and Fermi velocity", "method": {"name": "r²SCAN", "program": "The DFT code and BoltzTraP2 26.3.1", "known_error": "In our tests on 28 metals, its plasma frequencies missed the measured ones by 13% in the median and were mostly too high, most of all in the magnets Fe and FeSn, at 1.7 and 2.6 times the measured."}, "notes": ["BoltzTraP2 interpolated the bands from 288 irreducible k-points. The sums over the Fermi surface are at 300 K, without spin–orbit coupling. The plasma frequency is Drude's, unscreened. All electrons are taken to have one mean free path λ, which isn't calculated. Correlations that make electrons heavier are left out."], "structure": {"cell": {"a": 2.919, "c": 7.333}, "sites": [["Nb", "1a", 0, 0, 0], ["Ir", "1b", 0.5, 0.5, 0.2423], ["Au", "1b", 0.5, 0.5, 0.712], ["Zn", "1a", 0, 0, 0.464]], "relaxed_in": "r²SCAN", "starting_structure": "a calculated one from the Alexandria database"}, "values": {"plasma_frequency_eV": 5.46, "rms_fermi_velocity_1e5_m_per_s": 6.4, "resistivity_times_mean_free_path_1e-16_ohm_m2": 11.2, "lowest_plasma_frequency_eV": 4.64, "highest_plasma_frequency_eV": 5.83, "resistivity_times_mean_free_path_along_best_axis_1e-16_ohm_m2": 9.35, "resistivity_times_mean_free_path_along_worst_axis_1e-16_ohm_m2": 19.0}, "ground_state": {"method": "r²SCAN", "program": "dft", "energy_above_hull_meV_per_atom": 36, "magnetic_order": "none"}, "notes_on_the_results": {"notes": ["The plasma frequency is 5.83 eV in the ab plane and 4.64 along c, with a root mean square of 5.46. On their own k-mesh, these sums have 0.44 states per eV and atom at the Fermi level.", "The resistivity times λ is 9.35 × 10⁻¹⁶ Ω m² in the ab plane and 19.0 along c, with a harmonic mean of 11.2."]}, "run_times": {"this_property": ["r²SCAN single point with band energies, 3 runs (4 atoms, 726 k-points): from 14 s (bands at 126 k-points) to 26 s (bands at 288 k-points) on 4 vCPUs (AMD EPYC), summing to 55 s.", "BoltzTraP2, band interpolation and Boltzmann transport, 2 runs (4 atoms, 6 bands): 15 s (288 irreducible k-points) and 23 s (126 irreducible k-points) on 4 vCPUs (Intel Xeon).", "Together these used 6.2 vCPU-minutes."]}}